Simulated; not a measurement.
{"material": "ZnO with Li on 8.33% of the cation sites and B on 8.33% of the cation sites, stress-free", "wanted": "its permittivity, stiffness and piezoelectric constants", "series": ["ZnO with n Li on cation sites and n B on cation sites, in a cell of 48 formula units, stress-free: the number n changes", "ZnO with 4 Li on cation sites and 4 X on cation sites, in a cell of 48 formula units, stress-free: the element X changes"], "method": "Plane-wave PAW DFT in our DFT code, at 0 K, in a neutral periodic cell of 48 formula units, Zn40Li4B4O48, with a smooth cutoff centred at 570 eV (510 in HSE06). Structures were searched with the learned potential PET-MAD, and relaxed on the forces of r²SCAN+rVV10. The cations are in one fixed quasi-random arrangement. The cell's a and c are relaxed, and it keeps its hexagonal shape. Values in r²SCAN, PBEsol, LDA and HSE06 are each relaxed again in that functional, on its own lattice. Gaps are between the last filled and the first empty level on four k-points that include Γ, after a search for lower electronic states. Optical permittivities and Born charges are by perturbation theory, on k-points that our DFT code refines. The ions' harmonic response, the stiffness and the Berry phases are by finite differences on a shifted 2×2×2 k-mesh, and in HSE06 on those four points.", "definitions": "Permittivities are relative and at fixed strain, stiffnesses are at fixed field, and piezoelectric constants are the proper ones. All are those of one domain, with no part from moving walls, hopping defects or a change of phase. Axis 3 is c, from a cation to the anion that it bonds along c, and the tensors are averaged about it. d33f = e33/C33 and e31f = e31 − e33·C13/C33 are a clamped film's, kt² = e33²/(e33² + ε₀·ε33·C33), and the sound speed is the longitudinal one at open circuit. The effective polar frequency is that at which one vibration with all the Born charges' strength would give the ions' part of the permittivity. The shifts are means along axis 3, for a field or a strain along it, and linearity is tested only there. Coordinations are Hoppe's effective ones.", "known_errors": ["Mean errors of r²SCAN+rVV10 against measurements at room temperature, with marks that were set beforehand: undoped wurtzites' stiffness, 5% on 15 values (mark 10%); undoped wurtzites' piezoelectric constants, 17% on 6 values (mark 20%); undoped wurtzites' static permittivity, 8% on 5 values (mark 15%); d33 in wurtzite alloys other than AlScN, 57% on 4 values (mark 30%), which misses; their gain in d33, 37% on 6 changes with doping (mark 50%); wurtzites' optical permittivity, 12% on 11 values (mark 10%) and 37% on 5 changes with doping (mark 50%), which misses.", "For ZnO and its alloys alone, the sizes were off by these amounts: static permittivity +12 to +18% (2 values); constants e +9 to +43% (3 values); constants d +71 to +122% (2 values); stiffness −19 to +14% (5 values); optical permittivity +13 to +20% (7 values).", "Most alloys' measured values are films' or resonators', and laboratories differ by up to about half, so that error may not all be the method's. Strained films, GaN's piezoelectric constants and hosts other than AlN, GaN and ZnO weren't checked against measurements.", "Against denser k-meshes, in three alloys, the semilocal permittivities, stiffnesses and e33 moved by 0.2% at most, and the shears' e by under 2%.", "In 8 polar cells VASP, along our DFT code's patterns of shifts, differed on average by 12.6% in the ions' part of ε33, 1.2% in e33 and 0.3% in C33.", "In 12 nitride alloys, the standard deviation between two or three quasi-random arrangements was 0 to 8% in e33, 1 to 12% in d33f and 0 to 5% in ε33."], "phases": {"wurtzite": {"static_permittivity_33": {"r²SCAN+rVV10": 9.6, "r²SCAN": 9.65, "PBEsol": 10.48, "LDA": 9.88, "HSE06": 9.26}, "static_permittivity_11": {"r²SCAN+rVV10": 9.55, "r²SCAN": 9.52, "PBEsol": 10.35, "LDA": 9.82, "HSE06": 9.11}, "optical_permittivity_33": {"r²SCAN+rVV10": 4.07, "r²SCAN": 4.03, "PBEsol": 4.64, "LDA": 4.53, "HSE06": 3.58}, "optical_permittivity_11": {"r²SCAN+rVV10": 3.99, "r²SCAN": 3.94, "PBEsol": 4.54, "LDA": 4.44, "HSE06": 3.5}, "e33_C_per_m2": {"r²SCAN+rVV10": 1.47, "r²SCAN": 1.36, "PBEsol": 1.34, "LDA": 1.45, "HSE06": 1.24}, "e31_C_per_m2": {"r²SCAN+rVV10": -0.4, "r²SCAN": -0.39, "PBEsol": -0.39, "LDA": -0.42, "HSE06": -0.3}, "e15_C_per_m2": {"r²SCAN+rVV10": -0.44, "r²SCAN": -0.41, "PBEsol": -0.41, "LDA": -0.44, "HSE06": -0.35}, "d33_pm_per_V": {"r²SCAN+rVV10": 13.4, "r²SCAN": 12.1, "PBEsol": 12.2, "LDA": 12.2, "HSE06": 10.4}, "d31_pm_per_V": {"r²SCAN+rVV10": -6.0, "r²SCAN": -5.5, "PBEsol": -5.6, "LDA": -5.6, "HSE06": -4.5}, "d15_pm_per_V": {"r²SCAN+rVV10": -12.2, "r²SCAN": -11.2, "PBEsol": -11.8, "LDA": -12.0, "HSE06": -8.6}, "d33f_pm_per_V": {"r²SCAN+rVV10": 7.78, "r²SCAN": 7.13, "PBEsol": 7.18, "LDA": 7.09, "HSE06": 6.63}, "e31f_C_per_m2": {"r²SCAN+rVV10": -1.09, "r²SCAN": -1.01, "PBEsol": -0.99, "LDA": -1.08, "HSE06": -0.82}, "thickness_coupling_kt2_percent": {"r²SCAN+rVV10": 11.9, "r²SCAN": 10.2, "PBEsol": 9.4, "LDA": 10.5, "HSE06": 9.1}, "C33_GPa": {"r²SCAN+rVV10": 190, "r²SCAN": 190, "PBEsol": 186, "LDA": 204, "HSE06": 188}, "C11_GPa": {"r²SCAN+rVV10": 169, "r²SCAN": 169, "PBEsol": 162, "LDA": 177, "HSE06": 165}, "C12_GPa": {"r²SCAN+rVV10": 97, "r²SCAN": 94, "PBEsol": 90, "LDA": 101, "HSE06": 84}, "C13_GPa": {"r²SCAN+rVV10": 89, "r²SCAN": 87, "PBEsol": 84, "LDA": 93, "HSE06": 79}, "C44_GPa": {"r²SCAN+rVV10": 36, "r²SCAN": 37, "PBEsol": 35, "LDA": 36, "HSE06": 41}, "sound_speed_along_c_km_per_s": {"r²SCAN+rVV10": 6.35, "r²SCAN": 6.34, "PBEsol": 6.24, "LDA": 6.44, "HSE06": 6.3}, "gap_eV": {"r²SCAN+rVV10": 1.38, "r²SCAN": 1.43, "PBEsol": 0.94, "LDA": 1.01, "HSE06": 2.69}, "lattice_constants_A": {"r²SCAN+rVV10": [3.19, 5.088], "r²SCAN": [3.203, 5.105], "PBEsol": [3.197, 5.107], "LDA": [3.152, 5.047], "HSE06": [3.221, 5.114]}, "what_explains_them_in_r²SCAN+rVV10": {"c_over_a": 1.595, "mean_u": 0.3757, "least_and_most_buckling_of_a_column_A": [0.53, 0.89], "volume_per_cation_site_A3": 22.42, "density_g_per_cm3": 5.33, "by_element": {"Zn": {"coordination": 3.8, "bond_A": 1.957, "bader_charge_e": 1.29, "born_charge_11_33_e": [2.05, 2.12], "shift_against_O_pm_per_MV_per_cm": 0.37, "shift_against_O_pm_per_percent_of_strain": 1.54}, "Li": {"coordination": 3.9, "bond_A": 1.939, "bader_charge_e": 0.89, "born_charge_11_33_e": [1.02, 1.06], "shift_against_O_pm_per_MV_per_cm": 0.25, "shift_against_O_pm_per_percent_of_strain": 1.27}, "B": {"coordination": 3.2, "bond_A": 1.42, "bader_charge_e": 2.41, "born_charge_11_33_e": [2.18, 2.69], "shift_against_O_pm_per_MV_per_cm": 0.06, "shift_against_O_pm_per_percent_of_strain": 0.17}, "O": {"coordination": 3.2, "bond_A": 1.808, "bader_charge_e": -1.35, "born_charge_11_33_e": [-1.97, -2.08]}}, "largest_shear_stress_that_the_held_shape_leaves_GPa": 1.1, "effective_polar_frequency_11_33_per_cm": [377, 401], "ions'_part_of_the_permittivity_33": {"linear": 5.52, "between fields of ±1 MV/cm": 5.52}, "with_the_ions_clamped": {"e33_C_per_m2": -0.6, "C33_GPa": 334}, "ions'_part_of_e33_C_per_m2": {"linear": 2.07, "between strains of ±0.5%": 2.08}}}}, "changes": {"from": "ZnO, stress-free", "the wurtzite phase's static permittivity along c": {"r²SCAN+rVV10": 0.08, "r²SCAN": 0.0, "PBEsol": -0.38, "LDA": -0.23, "HSE06": 0.22, "methods_agree_on_the_sign": "no"}, "the wurtzite phase's e33, in C/m²": {"r²SCAN+rVV10": 0.14, "r²SCAN": 0.1, "PBEsol": 0.09, "LDA": 0.13, "HSE06": 0.08, "methods_agree_on_the_sign": "yes"}, "the wurtzite phase's d33 with its plane clamped, in pm/V": {"r²SCAN+rVV10": 1.83, "r²SCAN": 1.42, "PBEsol": 1.43, "LDA": 1.58, "HSE06": 1.33, "methods_agree_on_the_sign": "yes"}, "the wurtzite phase's thickness coupling kt², in %": {"r²SCAN+rVV10": 3.3, "r²SCAN": 2.4, "PBEsol": 2.5, "LDA": 3.0, "HSE06": 2.0, "methods_agree_on_the_sign": "yes"}, "the wurtzite phase's C33, in GPa": {"r²SCAN+rVV10": -33, "r²SCAN": -31, "PBEsol": -31, "LDA": -35, "HSE06": -31, "methods_agree_on_the_sign": "yes"}}, "r²SCAN+rVV10_structure_of_the_wurtzite_phase": {"cell_A": [[9.57, 0.0, 0.0], [0.0, 11.05, 0.0], [0.0, 0.0, 10.176]], "fractional_positions": {"Zn": "0.9964 0.9981 0.9959; 0.1720 0.2532 0.0008; 0.0144 0.1603 0.2485; 0.1867 0.4260 0.2560; 0.0033 0.9947 0.5021; 0.1729 0.2358 0.5067; 0.0001 0.1659 0.7558; 0.1727 0.4214 0.7498; 0.9959 0.4964 0.0009; 0.1720 0.7493 0.9923; 0.0022 0.6590 0.2473; 0.1726 0.9133 0.2495; 0.0098 0.5020 0.5063; 0.1707 0.7489 0.4932; 0.0009 0.6701 0.7569; 0.1716 0.9114 0.7413; 0.3385 0.0000 0.9877; 0.5025 0.2584 0.9968; 0.3436 0.1703 0.2497; 0.4896 0.4448 0.2491; 0.5002 0.2432 0.5109; 0.3401 0.1637 0.7472; 0.3346 0.5145 0.9941; 0.4818 0.7518 0.9978; 0.4917 0.9155 0.2388; 0.4762 0.7588 0.4759; 0.4957 0.9087 0.7410; 0.8318 0.2558 0.0043; 0.6614 0.1734 0.2435; 0.6597 0.0028 0.4970; 0.8363 0.2484 0.5021; 0.6639 0.1666 0.7606; 0.8244 0.4190 0.7503; 0.6616 0.5079 0.0075; 0.8188 0.7523 0.0016; 0.8196 0.9208 0.2488; 0.6184 0.5242 0.5095; 0.8345 0.7519 0.5024; 0.6538 0.6694 0.7498; 0.8267 0.9173 0.7567", "Li": "0.3338 0.0003 0.4957; 0.5002 0.4199 0.7534; 0.3329 0.6655 0.7279; 0.6616 0.0011 0.9978", "B": "0.3220 0.6786 0.2447; 0.3269 0.4585 0.5160; 0.8940 0.3905 0.2704; 0.7085 0.6407 0.2678", "O": "0.9960 0.9940 0.1916; 0.1725 0.2619 0.1961; 0.0033 0.1658 0.4392; 0.2004 0.4265 0.4527; 0.9968 0.9997 0.6944; 0.1666 0.2525 0.6954; 0.0000 0.1716 0.9510; 0.1673 0.4225 0.9430; 0.9828 0.4749 0.2062; 0.1801 0.7317 0.1939; 0.9970 0.6627 0.4358; 0.1672 0.9157 0.4370; 0.9982 0.4993 0.6937; 0.1630 0.7445 0.6817; 0.9925 0.6667 0.9569; 0.1645 0.9165 0.9383; 0.3267 0.0081 0.1810; 0.5028 0.2767 0.1961; 0.3388 0.1690 0.4384; 0.4538 0.4354 0.4474; 0.3330 0.0005 0.6851; 0.5034 0.2574 0.6965; 0.3363 0.1716 0.9414; 0.4977 0.4262 0.9468; 0.3236 0.5433 0.1940; 0.4374 0.7451 0.1886; 0.3240 0.6755 0.3876; 0.4994 0.9221 0.4280; 0.3294 0.4913 0.6442; 0.4986 0.7440 0.6614; 0.3266 0.6683 0.9138; 0.5022 0.9142 0.9337; 0.6600 0.0064 0.1879; 0.8496 0.2856 0.2063; 0.6684 0.1758 0.4352; 0.8698 0.4061 0.4029; 0.6649 0.0027 0.6881; 0.8339 0.2518 0.6915; 0.6695 0.1704 0.9527; 0.8257 0.4228 0.9440; 0.6597 0.5393 0.2060; 0.8041 0.7209 0.2075; 0.6771 0.6595 0.4012; 0.8307 0.9160 0.4388; 0.6635 0.5020 0.6831; 0.8291 0.7474 0.6917; 0.6549 0.6707 0.9407; 0.8284 0.9156 0.9482"}}, "run_times": ["one phase's search with PET-MAD, and its r²SCAN+rVV10 relaxations in our DFT code, 2 runs (96 atoms): 117 to 196 s each on 8 vCPUs (AMD EPYC, Intel Xeon).", "r²SCAN+rVV10 relaxations and responses to fields and strains, for 1 phase, in our DFT code (96 atoms): 10,106 s on 16 vCPUs (Intel Xeon).", "the phases relaxed again in r²SCAN, in our DFT code, with steps from PET-MAD (96 atoms): 34 s on 8 vCPUs (AMD EPYC).", "r²SCAN relaxations and responses to fields and strains, for 1 phase, in our DFT code (96 atoms): 4,420 s on 16 vCPUs (AMD EPYC).", "the phases relaxed again in PBEsol, in our DFT code, with steps from PET-MAD (96 atoms): 45 s on 8 vCPUs (Intel Xeon).", "PBEsol relaxations and responses to fields and strains, for 1 phase, in our DFT code (96 atoms): 1,924 s on 16 vCPUs (AMD EPYC).", "the phases relaxed again in LDA, in our DFT code, with steps from PET-MAD (96 atoms): 51 s on 8 vCPUs (Intel Xeon).", "LDA relaxations and responses to fields and strains, for 1 phase, in our DFT code (96 atoms): 2,018 s on 16 vCPUs (AMD EPYC).", "HSE06 relaxations and responses to fields and strains, for 1 phase, in our DFT code (96 atoms): 11,106 s on 16 vCPUs (AMD EPYC)."]}